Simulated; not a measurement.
{"formula": "Zr5CuBi3", "space_group": "P6_3/mcm", "property": "phonon spectrum", "method": {"name": "harmonic phonons by finite displacements in r²SCAN", "program": "The DFT code for the forces and phonopy 4.13 for the interpolation, with our own scripts for the force constants and sums", "known_error": "In our tests on crystals that r²SCAN makes metals without moments, the entropy at 298 K was typically 2% from the measured one and at worst 13% too low (13 crystals), the highest optical frequency at Γ, without any longitudinal shift, typically 4% and at worst 14% (14), and the zone's boundary wasn't tested."}, "notes": ["The force constants are from frozen waves at 4 distinct wavevectors, on a superlattice that is at least 11 Å across.", "The electrons are smeared by 0.15 eV, which weakens any anomaly that comes from the Fermi surface.", "The sums over the modes are given whether or not the crystal survives to each temperature, and leave out anharmonicity, thermal expansion and the electrons' part.", "The k-points can move a metal's low modes far: in our tests a denser mesh raised one by half in one metal, and made a large imaginary one real in another.", "An instability that the Fermi surface causes between the calculated wavevectors could be missed, as could a weak one to a uniform strain.", "The Debye temperature is that of a Debye spectrum with the same mean frequency, and can lie far from the usual one, which rests on the sound waves.", "The dispersion's lines are in the reciprocal axes of the conventional cell, and run from Γ up to the wave that doubles the primitive cell. A point with * is interpolated, which is least sure for the lowest branches, and can make a real mode imaginary.", "The vibrations are calculated without spin–orbit coupling, which can shift them with such heavy atoms."], "structure": {"cell": {"a": 8.778, "c": 5.907}, "sites": [["Zr", "4d", "1/3", "2/3", 0], ["Zr", "6g", 0.2582, 0, 0.25], ["Cu", "2b", 0, 0, 0], ["Bi", "6g", 0.6137, 0, 0.25]], "relaxed_in": "r²SCAN", "starting_structure": "a measured one from the Crystallography Open Database"}, "values": {"has_imaginary_modes": false, "highest_frequency_cm-1": 245, "optical_frequencies_at_gamma_cm-1": [48, 56, 56, 75, 78, 78, 82, 82, 88, 88, 89, 96, 102, 109, 109, 110, 110, 110, 113, 120, 126, 132, 132, 149, 149, 152, 158, 158, 160, 160, 162, 162, 166, 166, 166, 168, 171, 171, 173, 173, 175, 175, 175, 181, 181, 182, 184, 192, 192, 244, 245], "frequencies_at_zone_boundary_cm-1": {"M": [43, 44, 45, 50, 54, 66, 70, 71, 74, 75, 79, 81, 83, 88, 92, 98, 101, 112, 113, 117, 119, 119, 121, 122, 130, 131, 146, 147, 151, 152, 156, 157, 158, 158, 161, 163, 164, 167, 167, 168, 168, 169, 172, 172, 175, 176, 183, 184, 184, 191, 192, 194, 243, 245], "A": [60, 60, 60, 60, 77, 77, 83, 83, 84, 84, 88, 88, 88, 88, 97, 97, 97, 97, 109, 109, 112, 112, 112, 112, 147, 147, 147, 147, 149, 149, 163, 163, 163, 163, 170, 170, 170, 170, 172, 172, 178, 178, 178, 178, 180, 180, 182, 182, 182, 182, 191, 191, 194, 194], "L": [61, 61, 64, 64, 73, 73, 82, 82, 83, 83, 85, 85, 89, 89, 99, 99, 100, 100, 112, 112, 120, 120, 120, 120, 147, 147, 148, 148, 149, 149, 154, 154, 157, 157, 160, 160, 165, 165, 174, 174, 174, 174, 180, 180, 183, 183, 184, 184, 187, 187, 194, 194, 194, 194]}, "dispersion_cm-1": {"(ζ, 0, 0)": {"ζ = 0": [0, 0, 0, 48, 56, 56, 75, 78, 78, 82, 82, 88, 88, 89, 96, 102, 109, 109, 110, 110, 110, 113, 120, 126, 132, 132, 149, 149, 152, 158, 158, 160, 160, 162, 162, 166, 166, 166, 168, 171, 171, 173, 173, 175, 175, 175, 181, 181, 182, 184, 192, 192, 244, 245], "ζ = 1/4*": [25, 26, 48, 49, 53, 55, 70, 73, 77, 82, 82, 83, 84, 89, 95, 99, 102, 109, 114, 115, 116, 118, 120, 124, 131, 132, 147, 149, 150, 152, 157, 159, 160, 162, 164, 165, 166, 166, 167, 167, 169, 171, 173, 175, 175, 176, 180, 183, 185, 188, 192, 193, 243, 245], "ζ = 1/2": [43, 44, 45, 50, 54, 66, 70, 71, 74, 75, 79, 81, 83, 88, 92, 98, 101, 112, 113, 117, 119, 119, 121, 122, 130, 131, 146, 147, 151, 152, 156, 157, 158, 158, 161, 163, 164, 167, 167, 168, 168, 169, 172, 172, 175, 176, 183, 184, 184, 191, 192, 194, 243, 245]}, "(ζ, ζ, 0)": {"ζ = 0": [0, 0, 0, 48, 56, 56, 75, 78, 78, 82, 82, 88, 88, 89, 96, 102, 109, 109, 110, 110, 110, 113, 120, 126, 132, 132, 149, 149, 152, 158, 158, 160, 160, 162, 162, 166, 166, 166, 168, 171, 171, 173, 173, 175, 175, 175, 181, 181, 182, 184, 192, 192, 244, 245], "ζ = 1/3*": [45, 46, 46, 52, 62, 62, 67, 69, 69, 70, 81, 81, 92, 93, 93, 103, 104, 104, 108, 117, 119, 119, 121, 121, 130, 130, 147, 147, 148, 155, 155, 156, 157, 159, 163, 163, 163, 163, 164, 167, 170, 170, 172, 176, 176, 177, 181, 182, 182, 193, 194, 194, 244, 244], "ζ = 1/2": [43, 44, 45, 50, 54, 66, 70, 71, 74, 75, 79, 81, 83, 88, 92, 98, 101, 112, 113, 117, 119, 119, 121, 122, 130, 131, 146, 147, 151, 152, 156, 157, 158, 158, 161, 163, 164, 167, 167, 168, 168, 169, 172, 172, 175, 176, 183, 184, 184, 191, 192, 194, 243, 245]}, "(0, 0, ζ)": {"ζ = 0": [0, 0, 0, 48, 56, 56, 75, 78, 78, 82, 82, 88, 88, 89, 96, 102, 109, 109, 110, 110, 110, 113, 120, 126, 132, 132, 149, 149, 152, 158, 158, 160, 160, 162, 162, 166, 166, 166, 168, 171, 171, 173, 173, 175, 175, 175, 181, 181, 182, 184, 192, 192, 244, 245], "ζ = 1/4*": [33, 33, 57, 64, 69, 69, 75, 75, 78, 82, 83, 83, 89, 93, 93, 95, 104, 105, 105, 112, 112, 115, 124, 124, 144, 145, 145, 146, 150, 155, 155, 158, 159, 159, 165, 165, 168, 168, 170, 173, 173, 174, 174, 175, 175, 178, 181, 181, 181, 182, 189, 189, 229, 230], "ζ = 1/2": [60, 60, 60, 60, 77, 77, 83, 83, 84, 84, 88, 88, 88, 88, 97, 97, 97, 97, 109, 109, 112, 112, 112, 112, 147, 147, 147, 147, 149, 149, 163, 163, 163, 163, 170, 170, 170, 170, 172, 172, 178, 178, 178, 178, 180, 180, 182, 182, 182, 182, 191, 191, 194, 194]}}, "density_of_states": {"bin_width_cm-1": 20, "percent_of_modes": [0, 1, 5, 10, 13, 11, 6, 16, 23, 12, 1, 1, 1]}, "mean_frequency_cm-1": 134, "mean_frequency_by_element_cm-1": {"Zr": 152, "Cu": 141, "Bi": 101}, "debye_temperature_of_the_mean_frequency_K": 256, "widest_gap_cm-1": 0, "zero_point_energy_meV_per_atom": 24.9, "vibrational_free_energy_meV_per_atom": {"50 K": 24, "100 K": 19, "200 K": -4, "298 K": -38, "600 K": -187, "1000 K": -445}, "vibrational_entropy_J_per_K_mol_atoms": {"50 K": 4.6, "100 K": 14.3, "200 K": 28.8, "298 K": 38.2, "600 K": 55.3, "1000 K": 68.0}, "isochoric_heat_capacity_J_per_K_mol_atoms": {"50 K": 9.3, "100 K": 18.3, "200 K": 22.9, "298 K": 24.0, "600 K": 24.7, "1000 K": 24.9}, "isochoric_specific_heat_at_298_K_J_per_g_K": 0.188, "mean_on_site_force_constant_N_per_m": {"Zr": 133, "Cu": 80, "Bi": 147}, "rms_displacement_along_one_axis_at_298_K_Å": {"Zr": 0.076, "Cu": 0.093, "Bi": 0.074}, "rms_displacement_along_one_axis_at_0_K_Å": {"Zr": 0.037, "Cu": 0.046, "Bi": 0.03}, "rms_displacement_by_axis_at_298_K_Å": {"Zr": {"c": 0.075, "perpendicular to c": 0.076}, "Cu": {"c": 0.109, "perpendicular to c": 0.085}, "Bi": {"c": 0.077, "perpendicular to c": 0.072}}}, "ground_state": {"method": "r²SCAN", "program": "dft", "energy_above_hull_meV_per_atom": 0, "magnetic_order": "none"}, "notes_on_the_results": {"notes": ["The zone's boundary is listed only where a wave doubles the cell. The softest mode there has 67% of its kinetic energy on Bi and 30% on Zr, and moves the atoms mostly along c. Bi moves furthest.", "The spectrum has no gap wider than 6 cm⁻¹."]}, "run_times": {"this_property": ["r²SCAN single point, 30 runs: from 24 s (18 atoms, 360 k-points) to 14 min (36 atoms, 180 k-points) on 16 vCPUs, summing to 3.2 h.", "phonopy, phonon spectrum and thermal properties from given force constants (18 atoms): 2 s on 4 vCPUs (AMD EPYC).", "phonopy, phonon density of states from given force constants (18 atoms): 2 s on 4 vCPUs (AMD EPYC).", "phonopy, phonon dispersion from given force constants (18 atoms): 2 s on 4 vCPUs (AMD EPYC).", "Together these used 51 vCPU-hours."]}}